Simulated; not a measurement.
{"formula": "Cs2NaMn(CN)6", "space_group": "P2_1/c", "property": "phonon spectrum", "method": {"name": "harmonic phonons by finite displacements in r²SCAN", "program": "The DFT code for the forces and phonopy 4.13 for the interpolation, with our own scripts for the force constants and sums", "known_error": "In our tests of r²SCAN on magnetic insulators, mostly with a U, the highest optical frequency at Γ, without any longitudinal shift, was typically 1% from the measured one and at worst 35% (17 crystals), and the entropy, which lacks the spins' part, up to 22% too low (4)."}, "notes": ["The force constants are from frozen waves at 8 distinct wavevectors, on a superlattice that is at least 14 Å across.", "The LO–TO splitting is from Born charges and ε∞ found by perturbation theory with PBEsol+U, on the crystal as relaxed in PBEsol+U, with a U of 3.9 eV on Mn, so the longitudinal modes and the highest frequency are less sure than the rest.", "The sums over the modes are given whether or not the crystal survives to each temperature, and leave out anharmonicity, thermal expansion and the spins' part.", "An instability between the calculated wavevectors could be missed, as could a weak one to a uniform strain.", "The Debye temperature is that of a Debye spectrum with the same mean frequency, and can lie far from the usual one, which rests on the sound waves.", "The dispersion's lines are in the reciprocal axes of the conventional cell, and run from Γ up to the wave that doubles the primitive cell. A point with * is interpolated, which is least sure for the lowest branches, and can make a real mode imaginary. At ζ = 0 the longitudinal modes have their shift for that direction. Only the lowest and the highest modes are listed, and … stands for the rest.", "Wavevectors q are in the reciprocal axes of the conventional cell.", "The remaining notes are on the crystal's structure and ground state.", "r²SCAN can choose the wrong magnetic order, or give one to a crystal that really has none."], "caution": "The crystal's structure or ground state is in some doubt; see the notes after the results.", "structure": {"cell": {"a": 7.459, "b": 7.89, "c": 13.202, "beta": 124.44}, "sites": [["Cs", "4e", 0.2357, 0.0612, 0.7513], ["Na", "2a", 0, 0, 0], ["Mn", "2d", 0.5, 0, 0.5], ["C", "4e", 0.263, 0.1432, 0.4769], ["C", "4e", 0.3326, 0.7086, 0.9735], ["C", "4e", 0.372, 0.0112, 0.3234], ["N", "4e", 0.1231, 0.2288, 0.4623], ["N", "4e", 0.2337, 0.6681, 0.457], ["N", "4e", 0.2959, 0.0204, 0.2184]], "relaxed_in": "r²SCAN", "starting_structure": "a calculated one from the Materials Project"}, "values": {"has_imaginary_modes": false, "highest_frequency_cm-1": 2179, "optical_frequencies_at_gamma_cm-1": [33, 35, 36, 41, 42, 42, 46, 48, 53, 55, 57, 58, 60, 65, 67, 67, 71, 74, 99, 99, 100, 104, 106, 108, 115, 120, 120, 123, 125, 128, 130, 141, 144, 148, 149, 151, 151, 158, 160, 190, 191, 195, 195, 209, 221, 300, 301, 307, 311, 321, 325, 359, 359, 366, 366, 367, 368, 372, 373, 385, 388, 395, 397, 405, 407, 418, 418, 420, 421, 433, 436, 440, 441, 453, 455, 472, 473, 515, 515, 542, 542, 2135, 2142, 2153, 2154, 2160, 2162, 2165, 2165, 2166, 2166, 2179, 2179], "frequencies_at_zone_boundary_cm-1": {"q = (0, 0, 1/2)": [21, 21, 23, 23, 39, 39, 41, 41, 43, 43, 48, 48, 59, 59, 62, 62, 64, 64, 82, 82, 86, 86, 101, 101, 106, 106, 112, 112, 118, 118, 130, 130, 138, 138, 144, 144, 148, 148, 150, 150, 156, 156, 191, 191, 195, 195, 210, 210, 301, 301, 309, 309, 323, 323, 359, 359, 366, 366, 368, 368, 372, 372, 387, 387, 400, 400, 408, 408, 418, 418, 420, 420, 435, 435, 440, 440, 454, 454, 472, 472, 515, 515, 542, 542, 2139, 2139, 2154, 2154, 2161, 2161, 2165, 2165, 2166, 2166, 2179, 2179], "q = (1/2, 1/2, 1/2)": [24, 24, 30, 30, 37, 37, 39, 39, 44, 44, 44, 44, 60, 60, 66, 66, 72, 72, 74, 74, 93, 93, 96, 96, 103, 103, 111, 111, 119, 119, 119, 119, 131, 131, 138, 138, 138, 138, 150, 150, 162, 162, 195, 195, 205, 205, 214, 214, 302, 302, 309, 309, 323, 323, 361, 361, 366, 366, 369, 369, 374, 374, 384, 384, 395, 395, 406, 406, 418, 418, 419, 419, 434, 434, 440, 440, 454, 454, 472, 472, 515, 515, 542, 542, 2145, 2145, 2153, 2153, 2160, 2160, 2165, 2165, 2166, 2166, 2179, 2179], "q = (1/2, 0, 0)": [25, 30, 32, 35, 35, 37, 40, 41, 42, 44, 44, 47, 63, 64, 72, 78, 78, 80, 84, 86, 88, 92, 95, 97, 99, 102, 106, 115, 117, 118, 128, 132, 135, 136, 137, 145, 147, 148, 150, 156, 162, 163, 177, 178, 186, 194, 204, 210, 301, 302, 309, 310, 322, 324, 358, 358, 366, 367, 372, 373, 373, 375, 388, 388, 400, 400, 405, 405, 418, 418, 420, 421, 432, 433, 441, 441, 453, 454, 474, 474, 515, 515, 542, 542, 2140, 2142, 2153, 2154, 2160, 2160, 2165, 2165, 2166, 2166, 2179, 2179], "q = (1/2, 1/2, 0)": [28, 28, 29, 29, 35, 35, 36, 36, 42, 42, 46, 46, 67, 67, 69, 69, 75, 75, 79, 79, 85, 85, 95, 95, 109, 109, 113, 113, 116, 116, 122, 122, 135, 135, 136, 136, 146, 146, 152, 152, 154, 154, 197, 197, 201, 201, 205, 205, 303, 303, 309, 309, 323, 323, 361, 361, 366, 366, 370, 370, 374, 374, 384, 384, 400, 400, 405, 405, 418, 418, 419, 419, 434, 434, 441, 441, 454, 454, 472, 472, 515, 515, 542, 542, 2144, 2144, 2154, 2154, 2160, 2160, 2165, 2165, 2166, 2166, 2179, 2179], "q = (1/2, 0, 1/2)": [29, 29, 31, 31, 37, 37, 38, 38, 42, 42, 49, 49, 58, 58, 70, 70, 76, 76, 80, 80, 85, 85, 96, 96, 102, 102, 112, 112, 120, 120, 128, 128, 137, 137, 141, 141, 147, 147, 151, 151, 156, 156, 178, 178, 196, 196, 214, 214, 301, 301, 309, 309, 323, 323, 358, 358, 367, 367, 373, 373, 375, 375, 388, 388, 396, 396, 406, 406, 418, 418, 421, 421, 433, 433, 441, 441, 454, 454, 474, 474, 515, 515, 542, 542, 2141, 2141, 2153, 2153, 2160, 2160, 2165, 2165, 2166, 2166, 2179, 2179], "q = (0, 1/2, 0)": [29, 29, 33, 33, 35, 35, 39, 39, 43, 43, 46, 46, 59, 59, 72, 72, 75, 75, 80, 80, 87, 87, 90, 90, 101, 101, 116, 116, 125, 125, 129, 129, 131, 131, 136, 136, 147, 147, 149, 149, 159, 159, 178, 178, 199, 199, 214, 214, 302, 302, 309, 309, 323, 323, 361, 361, 366, 366, 372, 372, 372, 372, 388, 388, 396, 396, 406, 406, 418, 418, 420, 420, 438, 438, 440, 440, 454, 454, 471, 471, 515, 515, 542, 542, 2141, 2141, 2153, 2153, 2160, 2160, 2165, 2165, 2166, 2166, 2179, 2179], "q = (0, 1/2, 1/2)": [31, 31, 33, 33, 35, 35, 38, 38, 45, 45, 47, 47, 70, 70, 73, 73, 77, 77, 85, 85, 86, 86, 95, 95, 96, 96, 117, 117, 119, 119, 132, 132, 132, 132, 144, 144, 144, 144, 146, 146, 167, 167, 177, 177, 190, 190, 210, 210, 302, 302, 309, 309, 323, 323, 361, 361, 366, 366, 372, 372, 372, 372, 388, 388, 400, 400, 405, 405, 418, 418, 420, 420, 438, 438, 440, 440, 455, 455, 471, 471, 515, 515, 542, 542, 2141, 2141, 2153, 2153, 2160, 2160, 2165, 2165, 2166, 2166, 2179, 2179]}, "dispersion_cm-1": {"(ζ, 0, 0)": {"ζ = 0": [0, 0, 0, 33, 35, 36, 41, 42, 43, 46, 47, 53, 55, 57, 58, 65, 67, "…", 2165, 2165, 2166, 2167, 2179, 2179], "ζ = 1/4*": [22, 26, 31, 32, 36, 38, 39, 41, 43, 44, 45, 49, 59, 62, 65, "…", 2165, 2165, 2166, 2167, 2179, 2179], "ζ = 1/2": [25, 30, 32, 35, 35, 37, 40, 41, 42, 43, 45, 47, 63, 64, 72, "…", 2165, 2166, 2166, 2179, 2179]}, "(0, ζ, 0)": {"ζ = 0": [0, 0, 0, 33, 35, 36, 42, 42, 42, 46, 47, 53, 55, 57, 58, 60, 65, 67, "…", 2165, 2165, 2166, 2167, 2179, 2179], "ζ = 1/4*": [16, 21, 30, 34, 36, 36, 38, 41, 43, 44, 46, 49, 58, 61, 64, "…", 2165, 2165, 2166, 2167, 2179, 2179], "ζ = 1/2": [29, 29, 33, 33, 35, 35, 39, 39, 43, 43, 46, 46, 59, 59, 72, 72, 75, 75, 80, 80, 87, 87, 90, 90, 101, 101, 116, 116, 125, 125, "…", 2153, 2153, 2160, 2160, 2165, 2165, 2166, 2166, 2179, 2179]}, "(0, 0, ζ)": {"ζ = 0": [0, 0, 0, 33, 35, 36, 41, 42, 43, 46, 47, 53, 57, 57, 58, 63, 67, "…", 2165, 2165, 2166, 2166, 2179, 2179], "ζ = 1/4*": [11, 12, 27, 29, 32, 37, 40, 41, 44, 46, 46, 52, 57, 58, 59, "…", 2165, 2165, 2166, 2166, 2179, 2179], "ζ = 1/2": [21, 21, 23, 23, 39, 39, 41, 41, 43, 43, 48, 48, 59, 59, 62, 62, 64, 64, 82, 82, 85, 85, 101, 101, 106, 106, 112, 112, 118, 118, "…", 2154, 2154, 2161, 2161, 2165, 2165, 2166, 2166, 2179, 2179]}}, "density_of_states": {"bin_width_cm-1": 200, "percent_of_modes": [47, 21, 19, 0, 0, 0, 0, 0, 0, 0, 12]}, "mean_frequency_cm-1": 474, "mean_frequency_by_element_cm-1": {"Cs": 44, "Na": 180, "Mn": 306, "C": 676, "N": 491}, "debye_temperature_of_the_mean_frequency_K": 908, "widest_gap_cm-1": 1593, "branch_groups": [{"branches": 42, "range_cm-1": [0, 167], "kinetic_energy_percent": {"N": 49, "Cs": 29, "C": 13}}, {"branches": 6, "range_cm-1": [177, 222], "kinetic_energy_percent": {"Na": 74, "N": 17}}, {"branches": 4, "range_cm-1": [300, 311], "kinetic_energy_percent": {"C": 72, "N": 28}}, {"branches": 2, "range_cm-1": [321, 325], "kinetic_energy_percent": {"C": 73, "N": 27}}, {"branches": 8, "range_cm-1": [358, 376], "kinetic_energy_percent": {"C": 69, "N": 30}}, {"branches": 2, "range_cm-1": [384, 389], "kinetic_energy_percent": {"N": 55, "C": 44}}, {"branches": 4, "range_cm-1": [395, 411], "kinetic_energy_percent": {"C": 52, "N": 44}}, {"branches": 4, "range_cm-1": [418, 421], "kinetic_energy_percent": {"C": 86, "N": 13}}, {"branches": 4, "range_cm-1": [432, 441], "kinetic_energy_percent": {"C": 74, "N": 18}}, {"branches": 2, "range_cm-1": [453, 455], "kinetic_energy_percent": {"C": 89, "N": 11}}, {"branches": 2, "range_cm-1": [471, 475], "kinetic_energy_percent": {"Mn": 51, "C": 31, "N": 19}}, {"branches": 2, "range_cm-1": [515, 515], "kinetic_energy_percent": {"C": 44, "Mn": 44, "N": 12}}, {"branches": 2, "range_cm-1": [542, 542], "kinetic_energy_percent": {"C": 52, "Mn": 38}}, {"branches": 2, "range_cm-1": [2135, 2145], "kinetic_energy_percent": {"C": 55, "N": 45}}, {"branches": 8, "range_cm-1": [2153, 2167], "kinetic_energy_percent": {"C": 55, "N": 45}}, {"branches": 2, "range_cm-1": [2179, 2179], "kinetic_energy_percent": {"C": 56, "N": 44}}], "zero_point_energy_meV_per_atom": 88.1, "vibrational_free_energy_meV_per_atom": {"50 K": 87, "100 K": 83, "200 K": 66, "298 K": 41, "600 K": -71, "1000 K": -272}, "vibrational_entropy_J_per_K_mol_atoms": {"50 K": 5.0, "100 K": 11.2, "200 K": 20.9, "298 K": 28.0, "600 K": 42.2, "1000 K": 53.6}, "isochoric_heat_capacity_J_per_K_mol_atoms": {"50 K": 6.7, "100 K": 11.2, "200 K": 16.6, "298 K": 19.0, "600 K": 21.5, "1000 K": 23.0}, "isochoric_specific_heat_at_298_K_J_per_g_K": 0.609, "mean_on_site_force_constant_N_per_m": {"Cs": 19, "Na": 48, "Mn": 438, "C": 687, "N": 613}, "rms_displacement_along_one_axis_at_298_K_Å": {"Cs": 0.206, "Na": 0.155, "Mn": 0.14, "C": 0.165, "N": 0.211}, "rms_displacement_along_one_axis_at_0_K_Å": {"Cs": 0.057, "Na": 0.07, "Mn": 0.048, "C": 0.073, "N": 0.09}, "rms_displacement_by_axis_at_298_K_Å": {"Cs": {"a": 0.217, "b": 0.206, "c": 0.203}, "Na": {"a": 0.164, "b": 0.157, "c": 0.147}, "Mn": {"a": 0.15, "b": 0.142, "c": 0.136}, "C": {"a": 0.174, "b": 0.165, "c": 0.161}, "N": {"a": 0.217, "b": 0.21, "c": 0.209}}}, "measured": ["Measured: highest zone-centre phonon 2122 cm⁻¹ (powder, infrared absorption)."], "ground_state": {"method": "r²SCAN", "program": "dft", "energy_above_hull_meV_per_atom": 138, "magnetic_order": "ferromagnetic", "kind_of_order_is_decided_in_this_method": false}, "notes_on_the_results": {"notes": ["The optical frequencies at Γ are without the shift of the longitudinal modes, which takes none above the highest.", "The zone's boundary is listed only where a wave doubles the cell. The softest mode there has 62% of its kinetic energy on Cs, 14% on N and 12% on C, and moves the atoms mostly along a. Cs moves furthest.", "The forces are those of its calculated ferromagnetic order at 0 K.", "The remaining notes are on the crystal's structure and ground state.", "The magnetic order is undecided, since the lowest states are too close to rank with confidence. The spins lie 7.5 Å or more apart and hardly couple, so they would be paramagnetic at all but the lowest temperatures.", "The gap depends on the order: in r²SCAN and on the same k-points, another state, with opposed spins and no net moment, has a gap that is 0.06 eV wider.", "Without a U, the gap in r²SCAN of a compound with moments on an open d shell can be several times too narrow."]}, "run_times": {"this_property": ["r²SCAN single point, 227 runs (spin-polarised): from 72 s (32 atoms, 96 k-points) to 13 min (64 atoms, 48 k-points) on 16 vCPUs, summing to 22 h.", "PBEsol+U single point, 2 runs (32 atoms, 18 k-points, spin-polarised): 26 to 45 s each on 4 vCPUs.", "PBEsol+U single point (32 atoms, 72 k-points, spin-polarised): 54 s on 16 vCPUs (Intel Xeon).", "PBEsol+U search for the lowest filling of the orbitals (32 atoms, 4 k-points, spin-polarised, light settings): 5.8 min on 4 vCPUs (Intel Xeon).", "PBEsol+U relaxation (32 atoms, 18 k-points, spin-polarised, 6 steps): 61 s on 16 vCPUs (Intel Xeon).", "PBEsol+U single point with band energies, 2 runs (32 atoms, 72 k-points, spin-polarised): 28 s (bands at 5 k-points) and 91 s (bands at 69 k-points) on 16 vCPUs (Intel Xeon).", "PBEsol+U DFPT permittivity and Born charges with their ground state (32 atoms, 24 k-points, further k-points of its own for the field's response, spin-polarised): 6.7 min on 16 vCPUs (Intel Xeon).", "phonopy, phonon spectrum and thermal properties from given force constants (32 atoms): 7 s on 4 vCPUs (AMD EPYC).", "phonopy, phonon density of states from given force constants (32 atoms): 3 s on 4 vCPUs (AMD EPYC).", "phonopy, phonon dispersion from given force constants (32 atoms): 2 s on 4 vCPUs (AMD EPYC).", "Together these used 355 vCPU-hours."]}}